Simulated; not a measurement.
{"material": "amorphous Si₈₃La₁₇ oxynitride with 66% N", "family": "silicate glasses and oxynitrides", "design": {"base": "Si", "second": "La", "second_percent": 17, "third": null, "third_percent": 0, "fourth": null, "fourth_percent": 0, "nitrogen": 66}, "nominal_atomic_percent": {"La": 6.97, "N": 38.95, "O": 20.06, "Si": 34.02}, "method": "One cell of this glass, which learned potentials quenched from the melt and DFT then relaxed. One cell's values scatter about the glass's. Springs kept the hot anions from pairing. So fast a quench leaves more disorder than a real glass has, and the composition may really crystallise or unmix. VASP then calculated the cells in r²SCAN+rVV10 at one k-point, without spin. A cell counts as relaxed if no force is over 0.15 eV/Å. A learned potential proposes how the ions follow a strain or a field, and directions in which it slides are pinned. That can leave one cell's modulus a fifth too high. The moduli are Voigt's averages, an upper bound. Neighbours are counted within 1.32 times the cation's usual distance to its three nearest anions, and their means are over the cations. The mean bond length averages each kind of bond's median. The formation energy is from the elements' crystals and molecules, whose runs had their own cutoff and k-meshes, with no correction. The electrons' responses are plain r²SCAN's. The spectrum is of independent electrons on a finer mesh, with the empty bands raised by HSE06's shift. Tauc's line is fitted where α is 30,000 to 200,000 per cm, and no gap is given where it ends well below the cells' lowest transitions. The index is at 633 nm, from ε∞ in a finite field, with that spectrum's dispersion.", "check_against_measurements": {"summary": "Against measurements on dense films and bulk glasses of oxides and oxynitrides, this method's mean error, and its root-mean-square error in a change, were: density 1% low and 5% (45 cases); Young's modulus 18% low and 21% (29 cases); index 1% high and 3% (34 cases); dielectric constant κ 3% low and 37% (76 cases); Tauc gap 13% low and 23% (31 cases, and 1 with no value). Over amorphous materials of all sorts, they were 1% high and 2% for 50 bond lengths, and 1% high and 13% for 53 coordination numbers. No formation energy or thermal conductivity was compared.", "properties": {"density": {"bar": "met", "least_change_taken_as_resolved": "12%"}, "Young's modulus": {"bar": "missed, with an error in a change of 21% (23% among films), against a bar of 11% and 64% for predicting no change", "least_change_taken_as_resolved": "26%"}, "refractive index": {"bar": "missed, with an error in a change of 4.1% among films, against a bar of 3.5% and 19% for predicting no change", "least_change_taken_as_resolved": "7%"}, "dielectric constant κ": {"bar": "missed, with an error in a change of 37% (45% among films), against a bar of 15% and 90% for predicting no change", "least_change_taken_as_resolved": "57%"}, "Tauc gap": {"bar": "missed, with an error in a change of 23%, against a bar of 9% and 39% for predicting no change", "least_change_taken_as_resolved": "26%"}, "mean bond length": {"bar": "missed, with an error in a change of 2.7% among films, against a bar of 2% and 22% for predicting no change", "least_change_taken_as_resolved": "4%"}, "mean coordination number": {"bar": "missed, with an error in a change of 13% (15% among films), against a bar of 10% and 69% for predicting no change", "least_change_taken_as_resolved": "17%"}}}, "atoms_in_the_cell": {"La": 7, "N": 39, "O": 20, "Si": 34}, "density_g_per_cm3": 3.617, "youngs_modulus_gpa": 142.231, "mean_coordination": 4.488, "mean_bond_length_angstrom": 1.937, "formation_energy_ev_per_atom": -1.808, "bulk_modulus_gpa": 95.264, "shear_modulus_gpa": 56.84, "failures": [], "structure_from_the_learned_potential": {"cubic_cell_side_angstrom": 10.933, "positions_angstrom": {"La": [[1.508, 0.436, 9.131], [7.303, 8.837, 3.172], [0.9, 6.636, 9.947], [0.731, 0.808, 2.62], [2.725, 7.587, 2.91], [5.852, 5.497, 5.399], [2.327, 3.791, 6.99]], "N": [[8.501, 4.89, 1.864], [4.651, 8.131, 7.522], [8.697, 8.488, 7.591], [5.492, 4.525, 9.547], [6.474, 0.485, 10.622], [9.146, 8.487, 4.64], [6.556, 8.51, 5.898], [3.901, 0.292, 1.51], [4.409, 2.857, 0.313], [6.472, 2.007, 8.167], [7.398, 3.347, 10.446], [2.686, 4.69, 9.646], [7.519, 4.159, 7.471], [4.178, 5.458, 7.374], [3.259, 9.789, 9.263], [5.019, 1.307, 3.771], [10.403, 5.834, 3.767], [5.938, 10.138, 8.168], [8.656, 2.032, 6.312], [3.811, 7.33, 5.233], [3.253, 1.858, 5.89], [9.449, 3.146, 3.787], [9.484, 7.452, 2.119], [8.398, 10.867, 9.168], [2.442, 2.535, 2.592], [7.183, 7.219, 0.791], [8.563, 9.726, 1.031], [9.515, 2.299, 1.025], [10.567, 0.836, 4.597], [4.394, 6.981, 10.064], [9.823, 2.845, 9.021], [10.153, 4.301, 6.402], [6.031, 3.018, 5.478], [8.094, 6.289, 5.972], [5.117, 9.019, 0.33], [2.537, 10.808, 3.95], [4.014, 10.151, 6.243], [6.899, 7.588, 9.082], [9.569, 7.668, 10.218]], "O": [[7.863, 0.806, 4.028], [10.868, 9.776, 9.036], [1.504, 10.743, 6.494], [7.108, 2.62, 2.386], [0.731, 8.346, 3.515], [4.831, 9.423, 3.779], [2.04, 6.99, 7.684], [3.837, 3.928, 4.475], [2.537, 5.392, 2.796], [5.854, 4.898, 1.387], [0.133, 5.519, 0.92], [3.034, 2.261, 8.663], [9.276, 5.925, 8.415], [2.296, 8.198, 0.391], [9.816, 10.62, 6.825], [6.376, 10.902, 2.129], [0.313, 1.888, 7.053], [6.609, 6.509, 3.295], [2.166, 1.982, 0.071], [1.164, 3.887, 4.583]], "Si": [[3.096, 3.104, 10.055], [0.076, 0.484, 6.146], [10.484, 4.363, 4.631], [8.604, 7.344, 8.916], [2.839, 0.249, 5.597], [9.501, 9.894, 8.22], [3.347, 1.963, 1.31], [3.475, 6.978, 6.937], [9.971, 5.787, 2.043], [5.382, 10.652, 0.768], [7.098, 2.639, 6.67], [8.662, 3.223, 2.224], [9.103, 1.687, 4.692], [9.873, 2.797, 7.346], [10.24, 7.625, 3.705], [8.276, 7.95, 5.952], [9.018, 2.824, 10.447], [2.47, 3.963, 3.487], [7.07, 5.867, 1.882], [4.763, 8.76, 5.486], [8.789, 5.232, 7.011], [4.152, 5.495, 9.123], [4.532, 2.451, 4.974], [4.264, 9.759, 7.905], [8.063, 10.767, 10.823], [5.96, 7.602, 10.543], [3.606, 8.546, 10.433], [8.812, 8.068, 0.689], [5.802, 3.848, 0.167], [6.582, 1.286, 3.132], [6.346, 8.518, 7.7], [4.057, 10.888, 3.268], [6.723, 0.49, 8.874], [6.742, 3.602, 8.87]]}}, "structure_relaxed_by_dft": {"cubic_cell_side_angstrom": 10.865, "positions_angstrom": {"La": [[1.519, 0.437, 9.042], [7.266, 8.782, 3.188], [0.882, 6.728, 9.834], [0.712, 0.025, 2.653], [2.796, 7.415, 2.897], [5.852, 5.462, 5.403], [2.269, 3.794, 6.909]], "N": [[8.489, 4.775, 1.749], [4.714, 8.107, 7.425], [8.54, 8.525, 7.615], [5.342, 4.485, 9.464], [6.478, 0.592, 10.656], [9.205, 8.488, 4.635], [6.582, 8.52, 5.812], [3.851, 0.256, 1.485], [4.28, 2.864, 0.347], [6.456, 1.989, 8.12], [7.308, 3.415, 10.318], [2.561, 4.706, 9.559], [7.437, 4.175, 7.378], [4.097, 5.451, 7.312], [3.291, 9.772, 9.185], [4.949, 1.25, 3.79], [10.361, 5.795, 3.692], [6.021, 10.071, 8.199], [8.625, 2.019, 6.233], [3.815, 7.308, 5.185], [3.165, 1.84, 5.847], [9.386, 3.078, 3.687], [9.39, 7.394, 2.097], [8.457, 0.094, 9.306], [2.326, 2.368, 2.621], [7.132, 7.232, 0.821], [8.643, 9.805, 1.144], [9.06, 1.889, 0.835], [10.499, 0.715, 4.549], [4.308, 6.966, 10.012], [9.789, 2.894, 8.913], [10.084, 4.284, 6.313], [5.978, 2.982, 5.433], [8.088, 6.315, 5.951], [5.112, 8.987, 0.316], [2.559, 10.579, 3.971], [4.087, 10.144, 6.218], [6.832, 7.418, 9.027], [9.482, 7.695, 10.175]], "O": [[7.809, 0.771, 3.995], [10.849, 9.66, 9.072], [1.503, 10.598, 6.464], [6.968, 2.609, 2.39], [0.733, 8.369, 3.327], [4.848, 9.318, 3.735], [2.034, 7.089, 7.624], [3.785, 3.882, 4.425], [2.491, 5.263, 2.716], [5.813, 4.902, 1.336], [0.152, 5.513, 0.834], [2.997, 2.285, 8.597], [9.289, 5.93, 8.352], [2.27, 8.294, 0.442], [9.786, 10.594, 6.927], [6.319, 10.81, 2.161], [0.353, 1.885, 6.952], [6.65, 6.388, 3.296], [2.055, 1.975, 0.034], [1.14, 3.849, 4.556]], "Si": [[2.998, 3.126, 9.995], [0.087, 0.434, 6.115], [10.408, 4.317, 4.547], [8.534, 7.293, 8.899], [2.843, 0.214, 5.59], [9.435, 9.896, 8.34], [3.207, 1.903, 1.306], [3.472, 6.988, 6.881], [9.923, 5.744, 1.963], [5.377, 10.612, 0.76], [7.061, 2.599, 6.615], [8.534, 3.103, 2.16], [9.079, 1.627, 4.622], [9.839, 2.783, 7.244], [10.197, 7.578, 3.638], [8.283, 7.97, 5.918], [8.862, 2.789, 10.24], [2.408, 3.824, 3.429], [7.07, 5.82, 1.833], [4.798, 8.723, 5.478], [8.752, 5.225, 6.965], [4.032, 5.492, 9.056], [4.466, 2.421, 4.954], [4.349, 9.729, 7.873], [8.208, 0.252, 0.193], [5.907, 7.55, 10.478], [3.589, 8.562, 10.386], [8.748, 8.152, 0.71], [5.686, 3.82, 0.148], [6.494, 1.264, 3.159], [6.45, 8.48, 7.664], [4.045, 10.761, 3.227], [6.768, 0.51, 8.94], [6.611, 3.623, 8.759]]}}, "run_times": ["melt and quench on the learned potential PET-MAD-S 1.6 (with VASP's single points, to correct its pressure), 6 runs (100 atoms): 5,466 to 6,110 s each on 4 vCPUs (AMD EPYC, Intel Xeon).", "r²SCAN+rVV10 relaxation in VASP, 6 runs (100 atoms): 366 to 1,448 s each on 16 vCPUs (AMD EPYC, Intel Xeon).", "r²SCAN response to a field in VASP, 4 runs (100 atoms): 1,220 to 3,345 s each on 16 vCPUs (AMD EPYC, Intel Xeon).", "r²SCAN+rVV10 force constants in VASP, 4 runs (100 atoms): 576 to 861 s each on 16 vCPUs (AMD EPYC, Intel Xeon).", "r²SCAN+rVV10 elastic constants in VASP, 6 runs (100 atoms): 961 to 1,988 s each on 16 vCPUs (AMD EPYC, Intel Xeon).", "HSE06 levels in VASP, 4 runs (100 atoms): 222 to 311 s each on 16 vCPUs (AMD EPYC).", "r²SCAN optical spectrum in VASP, 4 runs (100 atoms): 490 to 1,021 s each on 16 vCPUs (AMD EPYC, Intel Xeon)."]}